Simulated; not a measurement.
{"formula": "ScPd2Ga", "space_group": "Fm-3m", "property": "surface energy and work function", "of": {"face": "(1 1 1)", "terminations": ["half a plane of Pd, with Sc at 0.91 Å beneath it as cut", "half a plane of Pd, with Ga at 0.91 Å beneath it as cut"]}, "method": {"name": "r²SCAN on a slab", "program": "dft", "known_error": "In our r²SCAN tests, work functions were 0.2 eV too low on average and up to 0.7 (37 faces of 16 crystals), and five elements' mean surface energies within 21% of measurement; compounds' are untested."}, "notes": ["The surface stress is rough: in our test on one face of a metal, it went from 0.8 to 1.9 N/m with the mesh and the thickness.", "The cut leaves half of one plane on each side, and a face that ends in a whole plane can have very different values.", "The cut breaks 17.3 Pd–Ga (2.74 Å), 17.3 Pd–Pd (3.17 Å), 17.3 Sc–Ga (3.17 Å) and 17.3 Sc–Pd (2.74 Å) bonds per nm², for the two new faces together.", "The slab's two sides differ, so its energy and stress are their means, and any pair of numbers is in the order of the terminations.", "The slab is bare and stoichiometric. A learned potential (PET-OMat) chose its cut and starting positions, from which r²SCAN relaxed it, with its middle held. A reconstruction may have been missed, and no other thickness was tried."], "caution": "The crystal's structure or ground state is in some doubt; see the notes after the results.", "values": {"mean_surface_energy_J_per_m2": 1.51, "work_function_eV": [3.55, 4.47], "mean_tensile_surface_stress_averaged_over_directions_N_per_m": 1.4, "outer_atoms_move_out_from_slab_middle_A": [{"Pd": -0.34}, {"Pd": -0.38}]}, "structure": {"cell": {"a": 6.336}, "sites": [["Sc", "4a", 0, 0, 0], ["Pd", "8c", 0.25, 0.25, 0.25], ["Ga", "4b", 0.5, 0.5, 0.5]], "relaxed_in": "r²SCAN", "starting_structure": "a measured one from the Crystallography Open Database", "slab": {"atoms": 32, "thickness_A": 14.6, "surface_cell": {"a": 4.48, "b": 7.76, "gamma": 90.0}}}, "ground_state": {"method": "r²SCAN", "program": "dft", "energy_above_hull_meV_per_atom": 0, "magnetic_order": "none"}, "notes_on_the_results": {"notes": ["Another cut of this face gives 1.5 J/m², as the mean of its two sides.", "Another cut of this face gives 1.58 J/m².", "The remaining notes are on the crystal's structure and ground state.", "Learned potentials relaxed some other structures of this formula and put them higher, and DFT didn't calculate them, so one may still be lower."]}, "run_times": {"this_property": ["The learned potential PET-OMat, first guess at the structure, which DFT may not use (4 atoms): 10 s on 4 vCPUs (AMD EPYC).", "The learned potential PET-OMat, screening and relaxations of candidate slabs, 3 runs (at most 112 atoms): from 31 s (1 face) to 88 s (8 faces) on 16 vCPUs (Intel Xeon), summing to 2.5 min.", "r²SCAN relaxation in a fixed cell, 6 runs (cell with vacuum): from 18 s (16 atoms, 81 k-points, 5 steps) to 64 s (40 atoms, 45 k-points, 5 steps) on 16 vCPUs (AMD EPYC), summing to 4.2 min.", "r²SCAN single point, 8 runs: from 17 s (16 atoms, 169 k-points, cell with vacuum) to 86 s (32 atoms, 91 k-points, cell with vacuum) on 16 vCPUs (AMD EPYC), summing to 5.0 min.", "r²SCAN single point, 3 runs (4 atoms): from 37 s (3,549 k-points) to 71 s (3,393 k-points) on 4 vCPUs (AMD EPYC), summing to 2.5 min.", "Together these used 3.3 vCPU-hours.", "These runs were for 6 cuts of its faces together."]}}